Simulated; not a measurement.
{"formula": "Li2BaSbH", "space_group": "Cmcm", "property": "relaxed structure and formation energy", "method": {"name": "r²SCAN", "program": "dft", "known_error": "On compounds other than oxides and halides in our tests, it missed measured formation enthalpies by 0.06 eV per atom and volumes by 1.6% on average. Its competing phases and elements may have used any of our builds. Put on one zero, their energies agreed within 0.13 meV per atom in nine of ten, but about one magnetic run in fifty ended in another state."}, "notes": ["A learned potential took the relaxation's first steps, and DFT finished it. No distortion of lower symmetry was looked for, except any that an order of spins or orbitals brings, so the crystal may be unstable against one.", "The values with spin–orbit coupling rest on a further run, with no atom moved. All the others leave it out.", "The hull is built from a list of measured and predicted phases of these elements, in the same method. Most of those were relaxed by a learned potential and then loosely by DFT, which in a few left the potential's cell as it was.", "The formation energy leaves out zero-point energy, which matters with so much hydrogen.", "The formation energy is relative to bcc Li, bcc Ba, rhombohedral Sb and H₂ molecules.", "Our list of phases has no other structure of this formula, so none was compared."], "caution": "Some of these results are doubtful; see the notes after them.", "structure": {"cell": {"a": 4.709, "b": 12.188, "c": 7.538}, "sites": [["Li", "8f", 0, 0.1553, 0.0617], ["Ba", "4c", 0, 0.4253, 0.25], ["Sb", "4c", 0, 0.7072, 0.25], ["H", "4a", 0, 0, 0]], "relaxed_in": "r²SCAN", "before_relaxation": {"source": "a calculated one from the Alexandria database", "space_group": "Cmcm", "cell": {"a": 4.725, "b": 12.213, "c": 7.535}, "sites": [["Li", "8f", 0, 0.1543, 0.0617], ["Ba", "4c", 0, 0.4251, 0.25], ["Sb", "4c", 0, 0.7071, 0.25], ["H", "4a", 0, 0, 0]]}}, "values": {"formation_energy_eV_per_atom": -0.849, "energy_above_hull_meV_per_atom": 29, "cohesive_energy_eV_per_atom": 2.86, "band_gap_eV": 1.08, "gap_is_direct": true, "least_direct_gap_eV": 1.08, "density_g_per_cm3": 4.21, "volume_Å3_per_atom": 21.63, "magnetic_order": "none", "formation_energy_with_spin_orbit_eV_per_atom": -0.849, "band_gap_with_spin_orbit_eV": 0.99, "least_direct_gap_with_spin_orbit_eV": 0.99, "dimensions_of_bonding": 3, "is_polar": false, "nearest_neighbours_Å": {"Li–H": 1.95, "Li–Sb": 2.82, "Ba–H": 3.15}, "neighbours": {"Li": "1 H at 1.95 Å, 3 Sb (2 at 2.82 and 1 at 2.89 Å) and 1 Li at 2.84 Å", "Ba": "4 H at 3.15 Å, 3 Sb (1 at 3.44 and 2 at 3.55 Å) and 4 Li at 3.47 Å [2 more Sb at 4.10 Å]", "Sb": "6 Li (4 at 2.82 and 2 at 2.89 Å) and 3 Ba (1 at 3.44 and 2 at 3.55 Å) [2 more Ba at 4.10 Å]", "H": "2 Li at 1.95 Å (180° apart) and 4 Ba at 3.15 Å [HLi₂Ba₄ octahedron, angles 82 to 98°]"}, "lowest_mixture_of_other_formulas": [{"formula": "LiBaSb", "space_group": "P6_3/mmc", "share_of_atoms": 0.6, "formation_energy_eV_per_atom": -1.151, "structure_is_from": "the Materials Project"}, {"formula": "LiH", "space_group": "Fm-3m", "share_of_atoms": 0.4, "formation_energy_eV_per_atom": -0.468, "structure_is_from": "the Materials Project"}], "energy_above_that_mixture_meV_per_atom": 29}, "notes_on_the_results": {"notes": ["Through its 4 H, Ba shares edges with 4 Ba, and corners with 4 Ba (Ba–H–Ba 180°). That count leaves out Li and Sb.", "No moments survive from a start with parallel spins.", "The band gap is direct, at the zone-boundary point k = (0, 1, 0). Here k is in the reciprocal axes of the conventional cell.", "Without spin–orbit coupling, a narrow gap in r²SCAN of a compound of Sb, Te, Hg or Tl can be too wide as well as too narrow."]}, "run_times": {"relaxation_and_ground_state": ["The learned potential PET-MAD, first guess at the structure, which DFT may not use (10 atoms): 15 s on 4 vCPUs (Intel Xeon).", "r²SCAN single point, 3 runs (10 atoms): from 5 s (45 k-points) to 15 s (48 k-points, spin-polarised) on 4 vCPUs (Intel Xeon), summing to 32 s.", "r²SCAN relaxation (10 atoms, 96 k-points, 6 steps): 14 s on 4 vCPUs (Intel Xeon).", "r²SCAN single point with band energies, 2 runs (10 atoms, 48 k-points): 6 s (bands at 4 k-points) and 16 s (bands at 71 k-points) on 4 vCPUs (Intel Xeon).", "r²SCAN+SOC single point with band energies (10 atoms, 45 k-points, bands at 10 k-points): 3 s on 16 vCPUs (AMD EPYC).", "Together these used 6.3 vCPU-minutes."]}}